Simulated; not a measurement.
{"formula": "Ba3Th2UN6", "space_group": "C2/m", "property": "relaxed structure and formation energy", "method": {"name": "r²SCAN", "program": "dft", "known_error": "On compounds of Pa to Cm in our tests, with or without rVV10, it missed over 50 measured formation enthalpies by 0.07 to 0.08 eV per atom and 147 volumes by 2.2% on average. Its competing phases and elements may have used any of our builds. Put on one zero, their energies agreed within 0.13 meV per atom in nine of ten, but about one magnetic run in fifty ended in another state."}, "notes": ["A learned potential took the relaxation's first steps, and DFT finished it. No distortion of lower symmetry was looked for, except any that an order of spins or orbitals brings, so the crystal may be unstable against one.", "The values with spin–orbit coupling rest on a further run, with no atom moved and the spins started along c. All the others leave it out. With Pa to Cm we haven't tested the coupling's effect on the formation energy against measurement, and it can differ much between functionals and between programs.", "The hull is built from a list of measured and predicted phases of these elements, in the same method. Most of those were relaxed by a learned potential and then loosely by DFT, which in a few left the potential's cell as it was.", "In our tests the cohesive energies of Th to Cm missed by up to 1 eV per atom.", "The states at the Fermi level are averaged over about 0.1 eV.", "A label such as Ba1 counts that element's sites, in the structure's order.", "The formation energy is relative to bcc Ba, fcc Th, α-U and N₂ molecules.", "Our list of phases has no other structure of this formula, so none was compared.", "A partly filled 5f shell has several states in r²SCAN, and a calculation can end in one that is up to 0.1 eV per atom above the lowest, with another gap and another ranking of the magnetic orders. In our tests, r²SCAN's volumes for metals with moments on uranium ran from 4% too small to 7% too large. In our tests against measurement, r²SCAN bound U₂N₃ too strongly, by 0.12 to 0.15 eV per atom, though it had UN's formation energy right.", "The moments on uranium are the spins alone, without the orbital moment, which opposes the spin and is usually as large or larger. The real moments on uranium, and their order, may be quite different, and in many such metals they vanish.", "Thorium and uranium have no stable isotopes, so this crystal is radioactive.", "DFT can miss strong correlation in the 5f bands of uranium, so the real states at the Fermi level may be quite different.", "r²SCAN can give a metal moments that are too large, or that the real one lacks, and can choose the wrong order."], "caution": "Some of these results are doubtful; see the notes after them.", "structure": {"cell": {"a": 6.404, "b": 11.08, "c": 6.77, "beta": 108.36}, "sites": [["Ba", "2a", 0, 0, 0], ["Ba", "4g", 0, 0.3339, 0], ["Th", "4h", 0, 0.1667, 0.5], ["U", "2d", 0, 0.5, 0.5], ["N", "4i", 0.2493, 0, 0.6857], ["N", "8j", 0.2164, 0.3445, 0.6821]], "relaxed_in": "r²SCAN", "before_relaxation": {"source": "a calculated one from the Alexandria database", "space_group": "C2/m", "cell": {"a": 6.413, "b": 11.095, "c": 6.808, "beta": 108.28}, "sites": [["Ba", "2a", 0, 0, 0], ["Ba", "4g", 0, 0.3334, 0], ["Th", "4h", 0, 0.1666, 0.5], ["U", "2d", 0, 0.5, 0.5], ["N", "4i", 0.252, 0, 0.6782], ["N", "8j", 0.2114, 0.3472, 0.6742]]}}, "values": {"formation_energy_eV_per_atom": -1.413, "energy_above_hull_meV_per_atom": 0, "cohesive_energy_eV_per_atom": 5.76, "band_gap_eV": 0.0, "states_at_fermi_level_per_eV_per_atom": 0.21, "unenhanced_sommerfeld_coefficient_mJ_per_K2_per_mol_of_atoms": 0.5, "density_g_per_cm3": 8.73, "volume_Å3_per_atom": 19.0, "magnetic_order": "antiferromagnetic", "kind_of_order_is_decided_in_this_method": false, "net_moment_μB_per_formula_unit": 0.0, "formation_energy_with_spin_orbit_eV_per_atom": -1.427, "band_gap_with_spin_orbit_eV": 0.0, "states_at_fermi_level_with_spin_orbit_per_eV_per_atom": 0.22, "dimensions_of_bonding": 3, "is_polar": false, "nearest_neighbours_Å": {"U–N": 2.31, "Th–N": 2.5, "Ba–N": 2.89}, "neighbours": {"Ba1": "6 N (4 at 2.90 and 2 at 3.04 Å) [BaN₆ octahedron, angles 73 to 107°]", "Ba2": "6 N (2 at 2.89, 2 at 2.91 and 2 at 3.06 Å) [BaN₆ octahedron, angles 73 to 104°]", "Th": "6 N (4 at 2.50 and 2 at 2.51 Å), 3 U (1 at 3.69 and 2 at 3.70 Å) and 3 Th (1 at 3.69 and 2 at 3.70 Å) [ThN₆ octahedron, angles 76 to 100°]", "U": "6 N (4 at 2.31 and 2 at 2.33 Å) and 6 Th (2 at 3.69 and 4 at 3.70 Å) [UN₆ octahedron, angles 83 to 97°]", "N1": "1 U at 2.33 Å, 2 Th at 2.51 Å and 3 Ba (2 at 2.89 and 1 at 3.04 Å)", "N2": "1 U at 2.31 Å, 2 Th at 2.50 Å and 3 Ba (1 at 2.90, 1 at 2.91 and 1 at 3.06 Å)"}, "shortest_distances_of_other_pairs_Å": {"Ba–Ba": 3.68, "Ba–U": 3.85, "Ba–Th": 3.86}, "lowest_mixture_of_other_formulas": [{"formula": "BaThN2", "space_group": "P6_3/mmc", "share_of_atoms": 0.667, "formation_energy_eV_per_atom": -1.425, "structure_is_from": "the Materials Project"}, {"formula": "BaU2N4", "space_group": "Fd-3m", "share_of_atoms": 0.292, "formation_energy_eV_per_atom": -1.552, "structure_is_by_analogy": true}, {"formula": "Ba", "share_of_atoms": 0.042}], "energy_above_that_mixture_meV_per_atom": -10}, "notes_on_the_results": {"notes": ["Through its 6 N, each Ba shares edges with 6 Ba, 4 Th and 2 U, and corners with 4 Th and 2 U. Through its 6 N, Th shares edges with 6 Ba, 3 Th and 3 U, and corners with 6 Ba. Through its 6 N, U shares edges with 6 Ba and 6 Th, and corners with 6 Ba.", "The relaxed crystal is itself among the listed phases, one from Alexandria.", "The magnetic order is undecided, since the lowest states are too close to rank with confidence."]}, "run_times": {"relaxation_and_ground_state": ["The learned potential PET-OMat, first guess at the structure, which DFT may not use (12 atoms): 9 s on 4 vCPUs (AMD EPYC).", "r²SCAN single point, 2 runs (12 atoms): 13 s (192 k-points, light settings) and 44 s (45 k-points, spin-polarised) on 4 vCPUs (AMD EPYC).", "r²SCAN single point, 12 runs: from 7 s (12 atoms, 192 k-points, spin-polarised, light settings) to 2.5 min (24 atoms, 256 k-points, spin-polarised) on 16 vCPUs, summing to 7.1 min.", "r²SCAN relaxation, 2 runs (12 atoms, 180 k-points): 57 s (7 steps) and 78 s (spin-polarised, 8 steps) on 16 vCPUs.", "r²SCAN single point with band energies (24 atoms, 256 k-points, bands at 145 k-points, spin-polarised): 4.2 min on 16 vCPUs (Intel Xeon).", "r²SCAN single point with density of states (24 atoms, 50 k-points, 400-point k-mesh for the density of states, spin-polarised): 63 s on 16 vCPUs (AMD EPYC).", "r²SCAN+SOC single point with density of states (24 atoms, 50 k-points, 400-point k-mesh for the density of states): 3.0 min on 16 vCPUs (Intel Xeon).", "Together these used 4.8 vCPU-hours."]}}